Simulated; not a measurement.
{"formula": "Zr9Mo4O3", "space_group": "P6_3/mmc", "property": "surface energy and work function", "of": {"face": "(1 0 -1 0)", "terminations": ["2 Zr, with 4 O at 0.35 Å beneath it as cut", "2 Zr, with Zr4Mo at 1.52 Å beneath it as cut"]}, "method": {"name": "r²SCAN on a slab", "program": "dft", "known_error": "In our r²SCAN tests, work functions were 0.2 eV too low on average and up to 0.7 (37 faces of 16 crystals), and five elements' mean surface energies within 21% of measurement; compounds' are untested."}, "notes": ["The surface stress is rough: in our test on one face of a metal, it went from 0.8 to 1.9 N/m with the mesh and the thickness.", "The cut breaks 35.4 Zr–Zr (3.13 to 3.33 Å), 10.9 Zr–O (2.33 Å) and 5.4 Zr–Mo (2.93 Å) bonds per nm², for the two new faces together.", "The slab's two sides differ, so its energy and stress are their means, and any pair of numbers is in the order of the terminations.", "The slab is bare and stoichiometric. A learned potential (PET-OMat) chose its cut and starting positions, from which r²SCAN relaxed it, with its middle held. A reconstruction may have been missed, and no other thickness was tried."], "structure": {"cell": {"a": 8.654, "c": 8.493}, "sites": [["Zr", "6h", 0.4539, 0.9078, 0.25], ["Zr", "12k", 0.2052, 0.4104, 0.562], ["Mo", "2a", 0, 0, 0], ["Mo", "6h", 0.1077, 0.2154, 0.25], ["O", "6g", 0.5, 0, 0]], "relaxed_in": "r²SCAN", "starting_structure": "a calculated one from the Materials Cloud three-dimensional crystals database, as copied in the data set Massive Atomic Diversity", "slab": {"atoms": 64, "thickness_A": 15.0, "surface_cell": {"a": 8.49, "b": 8.65, "gamma": 90.0}}}, "values": {"mean_surface_energy_J_per_m2": 1.75, "work_function_eV": [2.67, 3.17], "mean_tensile_surface_stress_averaged_over_directions_N_per_m": 1.5, "outer_atoms_move_out_from_slab_middle_A": [{"Zr": -0.17}, {"Zr": -0.29}]}, "ground_state": {"method": "r²SCAN", "program": "dft", "energy_above_hull_meV_per_atom": 0, "magnetic_order": "none"}, "notes_on_the_results": {"notes": ["Another cut of this face gives 1.91 J/m², as the mean of its two sides."]}, "run_times": {"this_property": ["The learned potential PET-OMat, first guess at the structure, which DFT may not use (32 atoms): 13 s on 4 vCPUs (AMD EPYC).", "The learned potential PET-OMat, screening and relaxations of candidate slabs, 4 runs: from 51 s (at most 112 atoms, 1 face) to 6.2 min (at most 112 atoms, 7 faces) on 16 vCPUs, summing to 14 min.", "r²SCAN relaxation in a fixed cell, 2 runs (64 atoms, 25 k-points, cell with vacuum): 8 s (6 steps) and 8 s (7 steps) on one H100 GPU.", "r²SCAN relaxation in a fixed cell, 4 runs (cell with vacuum): from 88 s (64 atoms, 25 k-points, 7 steps) to 4.5 min (96 atoms, 15 k-points, 6 steps) on 16 vCPUs, summing to 10 min.", "r²SCAN single point, 2 runs: 1.7 min (32 atoms, 392 k-points) and 9.4 min (64 atoms, 49 k-points, cell with vacuum) on 4 vCPUs (Intel Xeon 6975P-C).", "r²SCAN single point, 5 runs: from 49 s (64 atoms, 49 k-points, cell with vacuum) to 3.0 min (96 atoms, 28 k-points, cell with vacuum) on 16 vCPUs, summing to 8.0 min.", "r²SCAN single point, 2 runs: 5 s (32 atoms, 420 k-points) and 6 s (64 atoms, 49 k-points, cell with vacuum) on one H100 GPU.", "Together these used 9.4 vCPU-hours and 26 s of an H100.", "These runs were for 6 cuts of its faces together."]}}